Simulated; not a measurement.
{"material": "amorphous Hf₅₇Ti₂₃La₂₀ oxide", "nominal_atomic_percent": {"Hf": 19.66, "La": 6.9, "O": 65.52, "Ti": 7.93}, "how_its_cells_were_made": "The learned potential PET-MAD-S 1.6 cooled 6 melts of about 101 atoms (starting temperature 4000 to 4300 K) at 88 to 95 K/ps, with its pressure corrected to DFT's, to 45% of their starting temperature, and then to 300 K in a few ps. VASP, in r²SCAN+rVV10 without spin, then relaxed each glass's atoms and volume at 0 K. Springs kept the hot anions from pairing. So fast a quench leaves more disorder than a real glass has, and the composition may really crystallise or unmix.", "cells": 6, "density": {"method": "The volume that VASP's r²SCAN+rVV10 gave after the learned potential's quench.", "known_error": "It was 4% from the measured density (root mean square) in 45 oxide glasses and dense films.", "g_per_cm3": 7.61}, "thermal_conductivity": {"method": "Calculated by the harmonic theory of Allen and Feldman, in r²SCAN+rVV10 without spin, by our plane-wave PAW DFT code. That relaxed each cell's atoms again at its volume, to 0.003 eV/Å, and found its force constants by perturbation theory, at 500 eV and Γ. They were interpolated to 4×4×4 wavevectors, with the long-ranged forces of the Born charges. A mode's diffusivity sums its couplings to the others by the heat flux, and we gave that sum's delta function a Gaussian's standard deviation of 1 to 1.1 meV, which is four spacings of the lower half of the modes. The modes have Bose–Einstein statistics, and the structure is frozen at every temperature. Anharmonicity, the long free paths of sound waves, any electrons' heat and a film's interfaces are left out.", "known_error": "It usually reads low, and it failed its check on films. For about 55 bulk oxide glasses at room temperature, it gave a median 0.8 of the measured value, and 0.65 to 1.1 for eight in ten. About a quarter of those were measured as diffusivities, which we multiplied by our own heat capacities. For 19 oxide and nitride films the median was 0.8 too, but that range was 0.5 to 1.6, and it predicted the changes between one laboratory's films no better than assuming none. In–Zn and In–Ga–Zn oxides read 0.45 to 0.75, and no oxide of Hf or Zr could be checked. Other temperatures are nearly unchecked, and the cold values can be much lower still, as Si₃N₄'s was at 100 K.", "numerical_tests": "In tests on three to fourteen oxide cells each, other k-points, a higher cutoff or HSE06 moved the value at 300 K by under 2%. Twice the atoms moved Al₂O₃'s by 2%, and SiO₂'s by −1 ± 8%. VASP's force constants, with our own sum, agreed within 3% in two cells.", "cautions": ["Some of these results are doubtful; see the notes after them."], "at_300_k_w_per_m_k": 0.806, "its_standard_error_over_the_cells": 0.01, "by_cell_at_300_k_w_per_m_k": {"1": 0.785, "2": 0.827, "3": 0.844, "4": 0.794, "5": 0.805, "6": 0.781}, "thermal_diffusivity_at_300_k_mm2_per_s": 0.327, "by_temperature_w_per_m_k": {"100 K": 0.393, "150 K": 0.547, "200 K": 0.662, "250 K": 0.746, "300 K": 0.806, "400 K": 0.881, "500 K": 0.922, "600 K": 0.947}, "notes_on_the_results": {"cautions": ["In cells 2, 3 and 6, some interpolated modes away from Γ are imaginary, and are left out.", "In cell 3, halving or doubling the Gaussian changes the value at 100 K by 12%."]}}, "minimum_thermal_conductivity": {"method": "Cahill and Pohl's formula, for comparison, with the speeds of sound from Voigt's averages of VASP's r²SCAN+rVV10 elastic constants. For those a learned potential proposed how the ions follow a strain.", "known_error": "For about 75 oxides and nitrides, the value at 300 K was a median 1.0 times the measured one, and 0.7 to 1.6 for eight in ten. Such cells' Young's moduli average about a fifth under the measured ones, so the speeds are probably a tenth low.", "longitudinal_and_transverse_speeds_km_per_s": [4.93, 2.5], "at_300_k_w_per_m_k": 0.9, "at_high_temperature_w_per_m_k": 1.0}, "thermodynamics": {"method": "Our harmonic sums over the same r²SCAN+rVV10 modes of our DFT code, at constant volume.", "known_error": "They weren't checked against measurements. They leave out anharmonicity, expansion, the glass transition and the configurational entropy.", "heat_capacity_j_per_g_k": {"100 K": 0.137, "150 K": 0.205, "200 K": 0.257, "250 K": 0.295, "300 K": 0.324, "400 K": 0.359, "500 K": 0.379, "600 K": 0.391}, "vibrational_entropy_at_300_k_j_per_k_and_mole_of_atoms": 20.6, "zero_point_energy_mev_per_atom": 66.2}, "vibrations": {"method": "Our sums over the same harmonic r²SCAN+rVV10 modes and Allen–Feldman diffusivities of our DFT code, with the cells pooled. A participation ratio is 1 where all atoms share a mode's energy equally.", "known_error": "They weren't checked against measurements. In four cells of various glasses, VASP's wavenumbers agreed within about 5 cm⁻¹ (root mean square). So small a cell describes the lowest band poorly, and overstates a localised mode's participation ratio.", "columns": ["per cent of the modes", "their mean diffusivity in mm²/s", "per cent of the conductivity at 300 K", "their mean participation ratio at Γ", "per cent of the infrared intensity at Γ, by the Born charges of every cell"], "by_wavenumber_per_cm": {"0 to 50": [1.8, 0.864, 6.3, 0.17, 0.2], "50 to 100": [8.7, 0.441, 15.1, 0.21, 0.9], "100 to 150": [9.9, 0.365, 14.0, 0.25, 2.0], "150 to 200": [9.0, 0.305, 10.3, 0.34, 4.6], "200 to 250": [8.0, 0.261, 7.5, 0.39, 6.9], "250 to 300": [7.7, 0.272, 7.2, 0.37, 9.9], "300 to 350": [7.7, 0.305, 7.6, 0.37, 13.9], "350 to 400": [7.3, 0.314, 7.0, 0.35, 12.4], "400 to 450": [7.3, 0.314, 6.5, 0.35, 11.8], "450 to 500": [6.6, 0.29, 5.0, 0.32, 9.0], "500 to 550": [5.9, 0.282, 4.0, 0.3, 7.7], "550 to 600": [5.5, 0.266, 3.2, 0.27, 7.0], "600 to 650": [4.0, 0.278, 2.2, 0.28, 5.0], "650 to 700": [2.9, 0.267, 1.4, 0.27, 2.4], "700 to 750": [3.0, 0.266, 1.3, 0.23, 2.7], "750 to 800": [2.7, 0.215, 0.8, 0.17, 1.9], "800 to 850": [1.8, 0.125, 0.3, 0.1, 1.4], "850 to 900": [0.3, 0.086, 0.0, 0.03, 0.4]}}, "dielectric_response": {"method": "Perturbation theory in r²SCAN+rVV10 by our DFT code, on a shifted 2×2×2 mesh, with the ions' part from the harmonic modes at Γ. One soft mode can dominate that part in a cell, so these are medians over every cell.", "known_error": "These weren't themselves checked against measurements. In 356 oxide cells both constants were a median 2% above those of a method in VASP, whose static constant erred by about 25% against measured oxides. That one was 1.6 to 1.8 times too high for five of nine films with much La or Zr, and only 0.4 to 0.6 of the four highest measured constants, those of Nb₂O₅, SrTa₂O₆, LaLuO₃ and a bismuth borate.", "electronic_dielectric_constant": 4.53, "static_dielectric_constant": 22.5, "mean_born_charges_e": {"Hf": 5.05, "La": 4.34, "O": -2.53, "Ti": 4.7}}, "run_times": ["r²SCAN+rVV10 relaxation, perturbation theory with a field and Allen–Feldman sums in our DFT code, 6 runs (96 to 104 atoms): 692 to 921 s each on 16 vCPUs (AMD EPYC)."]}